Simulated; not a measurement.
{"material": "amorphous Be₂Y₂O₅ on monolayer WSe₂", "family": "amorphous insulators on monolayer channels", "design": {"channel": "WSe2", "host": "Be", "guest": "Y", "share": 0.5, "nitrogen": 0}, "what": "one periodic stack of amorphous Be₂Y₂O₅ and monolayer WSe₂, with two interfaces", "formula": "Be30W12Y30H8O79Se24", "method": "A stack is periodic, with one perfect trigonal prismatic sheet of 12 formula units between the two faces of a film of the insulator. The film was melted and quenched alone by the learned potential PET-MAD, with every mass set to 25 u, and four hydrogens on each face, which extra anions balance (two H₂O in an oxide). Restraints kept it within 21 Å, the anions apart, and each hydrogen on an anion near its face. That potential, with D3's dispersion, laid the sheet on the film and set the stack's height. Then r²SCAN+rVV10 relaxed its atoms for up to about eight steps at Γ, and r²SCAN at one other k-point lined up the sheet and the film's middle by the potentials at their atoms. The insulator's edges are medians over 6 cells of the glass alone, which PET-MAD quenched and r²SCAN relaxed. They are from PBE0 with 1/ε∞ of exact exchange, in one snapshot of PET-MAD's zero-point and 300 K vibrations. The sheet is cut from the 2H crystal, as r²SCAN+rVV10 relaxes that. Its edges are the free sheet's in HSE06, each moved as spin–orbit coupling moves r²SCAN's. The code is our DFT code, but for the crystal, the spin–orbit shifts and the glass's ε∞, which are VASP's.", "check_against_measurements": {"summary": "This method failed its check, against 20 barriers for holes by photoemission on MoS₂ and WS₂ of one or more layers. A change of insulator was 1.31 eV off (root mean square), where 0.5 was allowed and predicting no change gives 1.28. The values were 1.0 eV off, and the worst, one each of TiO₂ and ZnO, 2.5 eV. Three changes of channel on silica were 0.95 eV off, against 0.57. Six conduction edges by internal photoemission were from 0.4 eV too low to 1.4 eV too high. These figures are from before hydrogen was tethered to the anions in the melt. The channel's gap, which the barrier for electrons subtracts, is unchecked, as are the density, the permittivity and the bonds.", "properties": {}}, "caveats": ["The barriers rest on the dipoles of the film's faces, which the potential and the assumed amount of hydrogen set, and the standard errors leave that out. The potential feels no long-range field, and nothing keeps a film unpolarised. So a stack's barriers are for the film's middle, between faces whose own can differ by 2 eV. An insulator that is grown on a sheet may meet it quite differently, and its screening of the sheet's gap isn't included.", "A stack has a gap if r²SCAN gives it over 0.3 eV at its one k-point. The others are averaged in, and the mean is unsound if they are the majority.", "By our own rule, a cell is partly crystallised if its cations' strongest Bragg peak is over half a perfect crystal's. Glassy ones have 0.15 to 0.4 of it, and some lie between.", "The hybrid's gaps of these glasses can miss those of real films by about 2 eV either way. Silica's is 9.9 eV against a measured 8.9 (Afanas'ev and Stesmans, 2000).", "The quick quench leaves defects in some films, such as molecules of water, or silicon with under four anions."], "this_stack": {"electron_barrier_ev": 2.86, "hole_barrier_ev": 1.955, "r2scan_gap_at_one_k_point_ev": 1.951}, "mean_of_all_stacks": {"electron_barrier_ev": 2.853, "hole_barrier_ev": 1.963, "percent_with_a_gap": 100.0}, "partly_crystallised": false, "strongest_bragg_peak_of_the_cations": 0.148, "closest_pair_across_without_hydrogen": {"atoms": "Se–Be", "angstrom": 2.94}, "hydrogens_on_no_anion": 0, "oxygens_with_two_or_more_hydrogens": 0, "quench_ps": 15.0, "structure_from_learned_potential": {"lattice_angstrom": [[11.424, 0.0, 0.0], [-5.712, 9.894, 0.0], [0.0, 0.0, 24.355]], "sites_fractional": [["W", 0.1668, 0.668, 0.0579], ["Se", 0.8322, 0.3355, 0.9898], ["Se", 0.8336, 0.3353, 0.1265], ["W", 0.3318, 0.0023, 0.0581], ["Se", 0.9993, 0.6678, 0.9915], ["Se", 0.0004, 0.6689, 0.1267], ["W", 0.1661, 0.169, 0.057], ["Se", 0.8341, 0.8365, 0.99], ["Se", 0.832, 0.8352, 0.1264], ["W", 0.3347, 0.5033, 0.0564], ["Se", 0.9992, 0.1687, 0.9891], ["Se", 0.0004, 0.1691, 0.1259], ["W", 0.5015, 0.8365, 0.0568], ["Se", 0.166, 0.5018, 0.989], ["Se", 0.1681, 0.5011, 0.1251], ["W", 0.4996, 0.3364, 0.0574], ["Se", 0.1658, 0.0013, 0.9894], ["Se", 0.1655, 0.0042, 0.1263], ["W", 0.6663, 0.669, 0.0572], ["Se", 0.3336, 0.3352, 0.9884], ["Se", 0.3324, 0.3366, 0.1249], ["W", 0.8335, 0.0028, 0.0581], ["Se", 0.5012, 0.6699, 0.9882], ["Se", 0.5003, 0.6704, 0.1247], ["W", 0.6669, 0.169, 0.0581], ["Se", 0.3326, 0.8357, 0.9892], ["Se", 0.3344, 0.835, 0.1251], ["W", 0.8316, 0.5011, 0.0586], ["Se", 0.4994, 0.1682, 0.9895], ["Se", 0.4997, 0.1698, 0.1258], ["W", 0.9999, 0.8364, 0.0587], ["Se", 0.6671, 0.5021, 0.9891], ["Se", 0.6645, 0.5025, 0.1262], ["W", 0.9993, 0.3351, 0.0576], ["Se", 0.668, 0.0039, 0.9892], ["Se", 0.6669, 0.002, 0.1263], ["Be", 0.6491, 0.3139, 0.7099], ["O", 0.1794, 0.3342, 0.2501], ["O", 0.0852, 0.9101, 0.4359], ["O", 0.3509, 0.592, 0.6409], ["O", 0.9727, 0.7172, 0.5178], ["Be", 0.7343, 0.4768, 0.5986], ["Be", 0.6382, 0.4153, 0.8057], ["Y", 0.5731, 0.964, 0.4736], ["Y", 0.1771, 0.4272, 0.6006], ["Be", 0.9196, 0.63, 0.8301], ["Y", 0.2981, 0.7222, 0.3942], ["O", 0.5593, 0.4985, 0.3927], ["O", 0.6007, 0.4182, 0.6981], ["Y", 0.1364, 0.0786, 0.662], ["O", 0.6838, 0.5844, 0.2709], ["O", 0.0292, 0.1732, 0.3762], ["O", 0.4981, 0.8038, 0.7107], ["Be", 0.2755, 0.9133, 0.6509], ["O", 0.4575, 0.783, 0.5226], ["Y", 0.8974, 0.1604, 0.4446], ["Y", 0.2208, 0.2208, 0.5119], ["O", 0.6, 0.3821, 0.5715], ["Y", 0.5025, 0.0002, 0.72], ["O", 0.6079, 0.1504, 0.5364], ["O", 0.7544, 0.9353, 0.4298], ["Y", 0.002, 0.7097, 0.3776], ["O", 0.3503, 0.2355, 0.6595], ["O", 0.4002, 0.7197, 0.3065], ["Y", 0.4217, 0.1493, 0.2516], ["O", 0.6059, 0.1875, 0.6713], ["O", 0.5337, 0.8976, 0.3816], ["O", 0.0376, 0.4195, 0.6674], ["O", 0.723, 0.0935, 0.7523], ["O", 0.0143, 0.3173, 0.762], ["O", 0.1553, 0.1751, 0.756], ["O", 0.3761, 0.1357, 0.8044], ["Be", 0.9394, 0.5885, 0.4795], ["O", 0.9557, 0.1159, 0.6894], ["O", 0.3835, 0.586, 0.4193], ["O", 0.3518, 0.4247, 0.5521], ["Be", 0.6717, 0.8936, 0.3784], ["O", 0.3112, 0.1009, 0.529], ["O", 0.7895, 0.5059, 0.8088], ["Y", 0.8752, 0.8473, 0.4729], ["Y", 0.1453, 0.0704, 0.3759], ["O", 0.5354, 0.4609, 0.8047], ["Be", 0.4534, 0.3425, 0.409], ["O", 0.8075, 0.5361, 0.4316], ["O", 0.3158, 0.075, 0.33], ["Y", 0.8262, 0.8092, 0.2936], ["Be", 0.3725, 0.6209, 0.7068], ["O", 0.0199, 0.5612, 0.8268], ["O", 0.896, 0.4354, 0.5002], ["Be", 0.0866, 0.0595, 0.7986], ["Y", 0.8328, 0.3303, 0.7925], ["Be", 0.271, 0.0003, 0.8269], ["Be", 0.5358, 0.8584, 0.315], ["O", 0.21, 0.7977, 0.3304], ["O", 0.5847, 0.6786, 0.5873], ["Y", 0.8978, 0.0509, 0.5808], ["O", 0.2296, 0.5826, 0.7387], ["O", 0.3016, 0.2803, 0.4223], ["O", 0.0476, 0.8909, 0.32], ["O", 0.8162, 0.732, 0.3825], ["Be", 0.042, 0.5316, 0.3085], ["Y", 0.2747, 0.7619, 0.2505], ["O", 0.9137, 0.5436, 0.3172], ["Be", 0.0791, 0.3958, 0.2448], ["Be", 0.34, 0.4021, 0.263], ["Be", 0.0349, 0.2019, 0.7393], ["O", 0.4135, 0.9458, 0.6282], ["O", 0.8217, 0.3958, 0.7114], ["Y", 0.4923, 0.4795, 0.631], ["Be", 0.5532, 0.5755, 0.7637], ["Be", 0.197, 0.9219, 0.3015], ["O", 0.859, 0.8451, 0.5711], ["O", 0.4282, 0.5167, 0.7239], ["O", 0.6881, 0.7003, 0.747], ["O", 0.3627, 0.4726, 0.3266], ["Y", 0.4818, 0.6104, 0.5021], ["Y", 0.7473, 0.9118, 0.7223], ["O", 0.2515, 0.9363, 0.2395], ["O", 0.6804, 0.6581, 0.4789], ["O", 0.8723, 0.259, 0.5826], ["Y", 0.9751, 0.7382, 0.6065], ["O", 0.7006, 0.1702, 0.4277], ["O", 0.1706, 0.9225, 0.6147], ["Y", 0.511, 0.0912, 0.3695], ["O", 0.1241, 0.5289, 0.3579], ["O", 0.6736, 0.8569, 0.3184], ["Be", 0.7302, 0.7184, 0.589], ["Y", 0.4679, 0.1635, 0.5953], ["O", 0.0835, 0.368, 0.4653], ["Y", 0.6811, 0.3282, 0.4765], ["Be", 0.7416, 0.16, 0.5513], ["Be", 0.9546, 0.8564, 0.7477], ["Y", 0.3915, 0.3059, 0.7478], ["O", 0.1156, 0.1966, 0.5962], ["Be", 0.4075, 0.5988, 0.2884], ["O", 0.8732, 0.4854, 0.6062], ["O", 0.7115, 0.9801, 0.6403], ["Be", 0.4529, 0.5378, 0.378], ["O", 0.4373, 0.5537, 0.2346], ["O", 0.1014, 0.6469, 0.4523], ["Y", 0.1592, 0.7244, 0.7533], ["Y", 0.2048, 0.8839, 0.4981], ["O", 0.0098, 0.6442, 0.6851], ["O", 0.935, 0.2799, 0.2458], ["O", 0.7483, 0.612, 0.6244], ["Be", 0.9346, 0.4251, 0.5624], ["O", 0.4404, 0.3464, 0.2523], ["Y", 0.8241, 0.2119, 0.6717], ["O", 0.2739, 0.9185, 0.7142], ["Be", 0.7127, 0.6081, 0.4232], ["O", 0.9263, 0.7368, 0.8747], ["Be", 0.9919, 0.8586, 0.833], ["O", 0.0021, 0.0735, 0.4962], ["O", 0.118, 0.5457, 0.2518], ["O", 0.7599, 0.0522, 0.5226], ["Be", 0.1059, 0.4462, 0.7252], ["O", 0.9351, 0.9467, 0.7903], ["O", 0.6155, 0.2752, 0.7798], ["O", 0.098, 0.5193, 0.5527], ["O", 0.3672, 0.929, 0.442], ["O", 0.9786, 0.7529, 0.7807], ["O", 0.9366, 0.8567, 0.6872], ["O", 0.2924, 0.8733, 0.8265], ["Y", 0.7989, 0.6023, 0.7176], ["O", 0.9175, 0.9877, 0.242], ["O", 0.6044, 0.2386, 0.3003], ["Y", 0.6974, 0.4457, 0.3309], ["O", 0.1355, 0.989, 0.8387], ["O", 0.5361, 0.2739, 0.4101], ["Be", 0.0642, 0.4894, 0.4881], ["O", 0.5119, 0.967, 0.2777], ["Y", 0.1785, 0.3869, 0.3852], ["Be", 0.5439, 0.5066, 0.2456], ["Be", 0.9494, 0.4945, 0.6641], ["Y", 0.498, 0.8071, 0.6135], ["H", 0.8638, 0.3004, 0.25], ["H", 0.5974, 0.031, 0.2616], ["H", 0.1213, 0.2371, 0.2484], ["H", 0.889, 0.0542, 0.2431], ["H", 0.0841, 0.5682, 0.8539], ["H", 0.9407, 0.7379, 0.9135], ["H", 0.4756, 0.1734, 0.8037], ["H", 0.3042, 0.8429, 0.8618]]}, "structure_after_r2scan": {"lattice_angstrom": [[11.424, 0.0, 0.0], [-5.712, 9.894, 0.0], [0.0, 0.0, 24.355]], "sites_fractional": [["W", 0.0921, 0.6151, 0.0532], ["Se", 0.7586, 0.2828, 0.9838], ["Se", 0.7592, 0.2822, 0.1217], ["W", 0.258, 0.9501, 0.0539], ["Se", 0.9248, 0.6137, 0.9859], ["Se", 0.9252, 0.6154, 0.1221], ["W", 0.0916, 0.1163, 0.0531], ["Se", 0.7605, 0.7838, 0.9835], ["Se", 0.7566, 0.7824, 0.1215], ["W", 0.2595, 0.4499, 0.0513], ["Se", 0.9261, 0.1159, 0.9836], ["Se", 0.9244, 0.1156, 0.1214], ["W", 0.4267, 0.7833, 0.0515], ["Se", 0.0917, 0.4497, 0.9835], ["Se", 0.0928, 0.448, 0.1202], ["W", 0.4252, 0.2839, 0.0526], ["Se", 0.0935, 0.9512, 0.9856], ["Se", 0.0913, 0.95, 0.1229], ["W", 0.5924, 0.617, 0.0514], ["Se", 0.2584, 0.2818, 0.9836], ["Se", 0.2584, 0.284, 0.1212], ["W", 0.7596, 0.9494, 0.0524], ["Se", 0.4257, 0.6168, 0.9824], ["Se", 0.4254, 0.6168, 0.1196], ["W", 0.5931, 0.1166, 0.0525], ["Se", 0.2577, 0.7838, 0.9845], ["Se", 0.2605, 0.7823, 0.121], ["W", 0.7576, 0.4481, 0.0532], ["Se", 0.4246, 0.1156, 0.9847], ["Se", 0.4272, 0.1183, 0.1213], ["W", 0.9251, 0.7833, 0.0536], ["Se", 0.5922, 0.4489, 0.9837], ["Se", 0.5918, 0.4515, 0.121], ["W", 0.9252, 0.282, 0.0523], ["Se", 0.5936, 0.9506, 0.9835], ["Se", 0.593, 0.9492, 0.121], ["Be", 0.6816, 0.3397, 0.7046], ["O", 0.1988, 0.3607, 0.2501], ["O", 0.1015, 0.9201, 0.4386], ["O", 0.3649, 0.599, 0.643], ["O", 0.9871, 0.7249, 0.519], ["Be", 0.7494, 0.4883, 0.6018], ["Be", 0.6645, 0.4453, 0.8176], ["Y", 0.5894, 0.9749, 0.4766], ["Y", 0.1903, 0.4343, 0.6038], ["Be", 0.9522, 0.6641, 0.8322], ["Y", 0.3141, 0.7332, 0.3963], ["O", 0.5727, 0.5074, 0.3976], ["O", 0.6226, 0.4333, 0.7037], ["Y", 0.1555, 0.0903, 0.6644], ["O", 0.696, 0.5825, 0.2758], ["O", 0.0435, 0.1854, 0.3764], ["O", 0.5017, 0.8078, 0.7125], ["Be", 0.2856, 0.924, 0.6487], ["O", 0.4725, 0.7937, 0.5251], ["Y", 0.9111, 0.1712, 0.446], ["Y", 0.2358, 0.2325, 0.5139], ["O", 0.6162, 0.3928, 0.5747], ["Y", 0.5071, 0.0143, 0.7247], ["O", 0.6227, 0.1583, 0.5401], ["O", 0.7684, 0.944, 0.4327], ["Y", 0.0188, 0.723, 0.381], ["O", 0.3694, 0.2515, 0.6601], ["O", 0.4173, 0.7344, 0.3079], ["Y", 0.4338, 0.161, 0.2546], ["O", 0.624, 0.2037, 0.6752], ["O", 0.5495, 0.9085, 0.3839], ["O", 0.0511, 0.4294, 0.6708], ["O", 0.7237, 0.0881, 0.7519], ["O", 0.0235, 0.3247, 0.7651], ["O", 0.1841, 0.2019, 0.7558], ["O", 0.4316, 0.1376, 0.777], ["Be", 0.9525, 0.5945, 0.4815], ["O", 0.9722, 0.1255, 0.6933], ["O", 0.3994, 0.5983, 0.4216], ["O", 0.3658, 0.4353, 0.5545], ["Be", 0.6864, 0.9019, 0.381], ["O", 0.3309, 0.1158, 0.5294], ["O", 0.8168, 0.5436, 0.8133], ["Y", 0.8907, 0.8577, 0.4755], ["Y", 0.158, 0.0809, 0.3794], ["O", 0.5512, 0.4752, 0.8097], ["Be", 0.4665, 0.3517, 0.4119], ["O", 0.8193, 0.5405, 0.4338], ["O", 0.3268, 0.0861, 0.3324], ["Y", 0.833, 0.8044, 0.2957], ["Be", 0.3901, 0.6338, 0.7096], ["O", 0.0455, 0.584, 0.8297], ["O", 0.9074, 0.4418, 0.5039], ["Be", 0.13, 0.0884, 0.7985], ["Y", 0.8659, 0.3692, 0.8018], ["Be", 0.3198, 0.0207, 0.8088], ["Be", 0.5536, 0.872, 0.3171], ["O", 0.2255, 0.8126, 0.3332], ["O", 0.5992, 0.6905, 0.5898], ["Y", 0.9121, 0.0616, 0.5837], ["O", 0.2442, 0.587, 0.7414], ["O", 0.314, 0.2911, 0.424], ["O", 0.059, 0.9038, 0.322], ["O", 0.8301, 0.7392, 0.3869], ["Be", 0.0598, 0.5489, 0.3088], ["Y", 0.2913, 0.7783, 0.2533], ["O", 0.9324, 0.5597, 0.32], ["Be", 0.0976, 0.418, 0.24], ["Be", 0.3568, 0.4199, 0.2617], ["Be", 0.0519, 0.2127, 0.7427], ["O", 0.4271, 0.9588, 0.6298], ["O", 0.8393, 0.4111, 0.7169], ["Y", 0.5064, 0.492, 0.6339], ["Be", 0.5687, 0.588, 0.7679], ["Be", 0.2092, 0.9352, 0.3036], ["O", 0.8744, 0.8556, 0.573], ["O", 0.4492, 0.5299, 0.7255], ["O", 0.7033, 0.7153, 0.7532], ["O", 0.3837, 0.4874, 0.3281], ["Y", 0.4965, 0.6208, 0.505], ["Y", 0.7545, 0.9202, 0.7235], ["O", 0.2657, 0.9499, 0.241], ["O", 0.6965, 0.6667, 0.4834], ["O", 0.8858, 0.2671, 0.5881], ["Y", 0.988, 0.7474, 0.6074], ["O", 0.7135, 0.1804, 0.4299], ["O", 0.1835, 0.9342, 0.6109], ["Y", 0.5213, 0.0987, 0.3726], ["O", 0.1454, 0.5429, 0.356], ["O", 0.6903, 0.8671, 0.3209], ["Be", 0.7445, 0.7292, 0.5906], ["Y", 0.4828, 0.1743, 0.5976], ["O", 0.0957, 0.3785, 0.4648], ["Y", 0.6927, 0.3357, 0.4804], ["Be", 0.7573, 0.1697, 0.5554], ["Be", 0.9807, 0.8788, 0.7511], ["Y", 0.417, 0.3183, 0.749], ["O", 0.1308, 0.2051, 0.5985], ["Be", 0.4313, 0.6161, 0.2909], ["O", 0.8854, 0.4922, 0.6099], ["O", 0.7254, 0.9876, 0.6414], ["Be", 0.4687, 0.5485, 0.381], ["O", 0.4641, 0.5733, 0.2371], ["O", 0.1117, 0.649, 0.4539], ["Y", 0.1793, 0.7349, 0.751], ["Y", 0.2218, 0.8983, 0.5015], ["O", 0.0241, 0.6555, 0.686], ["O", 0.9592, 0.2962, 0.2297], ["O", 0.7633, 0.6238, 0.6273], ["Be", 0.9465, 0.4306, 0.566], ["O", 0.4458, 0.3538, 0.2485], ["Y", 0.8384, 0.2198, 0.6787], ["O", 0.2717, 0.9279, 0.7108], ["Be", 0.7263, 0.6156, 0.4274], ["O", 0.9793, 0.7779, 0.8766], ["Be", 0.046, 0.8944, 0.8329], ["O", 0.0184, 0.0851, 0.4971], ["O", 0.1296, 0.5645, 0.2501], ["O", 0.7786, 0.0664, 0.5242], ["Be", 0.1202, 0.4527, 0.7279], ["O", 0.9802, 0.9748, 0.7957], ["O", 0.6532, 0.3033, 0.8063], ["O", 0.1103, 0.5237, 0.5552], ["O", 0.3815, 0.9377, 0.4446], ["O", 0.0123, 0.7774, 0.7822], ["O", 0.9507, 0.8681, 0.691], ["O", 0.3387, 0.8917, 0.8128], ["Y", 0.819, 0.6248, 0.7221], ["O", 0.8828, 0.9309, 0.2243], ["O", 0.6139, 0.2489, 0.3042], ["Y", 0.7173, 0.4526, 0.3377], ["O", 0.1959, 0.0217, 0.8316], ["O", 0.5471, 0.2808, 0.414], ["Be", 0.0768, 0.498, 0.49], ["O", 0.5301, 0.9827, 0.2809], ["Y", 0.1939, 0.3981, 0.3857], ["Be", 0.5592, 0.5126, 0.2482], ["Be", 0.9644, 0.5052, 0.667], ["Y", 0.5098, 0.817, 0.6165], ["H", 0.8877, 0.3145, 0.2223], ["H", 0.6163, 0.0541, 0.2677], ["H", 0.1395, 0.2639, 0.2488], ["H", 0.8761, 0.0115, 0.2235], ["H", 0.1138, 0.5964, 0.8559], ["H", 0.9678, 0.7782, 0.9155], ["H", 0.5514, 0.2192, 0.797], ["H", 0.3638, 0.8693, 0.8473]]}, "definitions": "The barrier for holes is the channel's valence edge less the insulator's, and that for electrons is the insulator's conduction edge less the channel's. By our own rule, the glass's valence edge passes over one filled level for every 20 anions, which in oxides usually puts it 0.2 to 0.7 eV under the highest, and with nitrogen can put it further. Its conduction edge passes over up to as many empty levels that are spread over fewer than ten atoms.", "run_times": ["r²SCAN and HSE06 on the channel in our DFT code, 2 runs (3 to 12 atoms): 24 to 45 s each on 16 vCPUs (AMD EPYC, Intel Xeon).", "melt, quench and vibrations of the glass with PET-MAD, 6 runs (117 atoms): 1,626 to 2,444 s each on 4 vCPUs (AMD EPYC).", "r²SCAN relaxation of the glass in our DFT code, 6 runs (117 atoms): 111 to 686 s each on 16 vCPUs (AMD EPYC, Intel Xeon).", "levels of the glass in our DFT code, once with HSE06 and twice with dielectric-dependent PBE0, 6 runs (117 atoms): 167 to 436 s each on 16 vCPUs (AMD EPYC, Intel Xeon).", "melt and quench of the film with PET-MAD, 16 runs (147 atoms): 973 to 2,232 s each on 4 vCPUs (AMD EPYC, Intel Xeon).", "relaxation of the sheet on the film with PET-MAD and D3, 16 runs (183 atoms): 476 to 751 s each on 4 vCPUs (AMD EPYC).", "r²SCAN+rVV10 relaxation of the stack in our DFT code, 16 runs (183 atoms): 81 to 248 s each on 16 vCPUs (AMD EPYC, Intel Xeon)."]}